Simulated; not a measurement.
{"formula": "Er5Sb3", "space_group": "Pnma", "property": "electric field gradients and quadrupole couplings", "method": {"name": "r²SCAN+rVV10", "program": "our DFT code", "known_error": "In our tests on 74 crystals, 83 quadrupole couplings of various elements lay typically 10% from the measured ones, and within 25% four times in five, though small ones can be far off."}, "notes": ["The gradients are for atoms at rest. Vzz is the tensor's principal value of largest size. A coupling is the size of eQVzz/h, for the isotope's tabulated quadrupole moment Q (Stone, IAEA, INDC(NDS)-0833, 2021). A site's number counts its element's sites in the structure's order.", "Spin–orbit coupling is left out, which can move the gradients at and beside Sb. In our tests it moved some heavy elements' by next to nothing, and Bi's in Bi₂Se₃ by over half.", "In our tests on five metals of lanthanides with 4f in the core, each relaxed in both codes, our DFT code's and VASP's gradients at atoms other than the lanthanide and Pt differed by up to a quarter, and small ones and their asymmetries by more.", "Any hyperfine field from the 4f moments of Er is left out.", "The remaining notes are on the crystal's structure and ground state.", "Er is calculated as trivalent, with its 4f electrons held in the core, so their moment and levels are left out. Its PAW file is pslibrary's, regenerated with an added f projector that was set by agreement with VASP.", "The ground state's values with spin–orbit coupling are our DFT code's without it, plus the changes that VASP finds in r²SCAN, since our DFT code can't add it with our PAW files that hold 4f electrons in the core."], "caution": "Some of these results are doubtful; see the notes after them.", "structure": {"cell": {"a": 11.67, "b": 9.129, "c": 8.001}, "sites": [["Er", "4c", 0.0046, 0.25, 0.0242], ["Er", "4c", 0.2273, 0.25, 0.3276], ["Er", "4c", 0.2911, 0.25, 0.8432], ["Er", "8d", 0.0662, 0.0591, 0.691], ["Sb", "4c", 0.4754, 0.25, 0.096], ["Sb", "8d", 0.1743, 0.5087, 0.0633]], "relaxed_in": "r²SCAN+rVV10", "starting_structure": "a measured one from the Crystallography Open Database"}, "values": {"sites": {"Er1": {"Vzz_1e21_V_per_m2": null}, "Er2": {"Vzz_1e21_V_per_m2": null}, "Er3": {"Vzz_1e21_V_per_m2": null}, "Er4": {"Vzz_1e21_V_per_m2": null}, "Sb1": {"Vzz_1e21_V_per_m2": 6.81, "asymmetry": 0.32, "Vzz_axis": "at 83° to its shortest bond (to Er)", "isotope": "121Sb", "quadrupole_coupling_size_MHz": 89.5, "highest_NQR_line_MHz": 26.3}, "Sb2": {"Vzz_1e21_V_per_m2": 4.59, "asymmetry": 0.78, "Vzz_axis": "at 88° to its shortest bond (to Er)", "isotope": "121Sb", "quadrupole_coupling_size_MHz": 60.2, "highest_NQR_line_MHz": 16.5}}}, "ground_state": {"method": "r²SCAN+rVV10", "program": "our DFT code", "energy_above_hull_meV_per_atom": 0, "magnetic_order_without_4f_moments": "none"}, "notes_on_the_results": {"notes": ["In 10²¹ V/m², Vzz comes out as −7.78 (asymmetry 0.96) at Er1, +4.54 (asymmetry 0.60) at Er2, −16.5 (asymmetry 0.50) at Er3 and −15.7 (asymmetry 0.52) at Er4. That isn't given as a value, since the 4f electrons are frozen as a round shell, which leaves out their own gradient.", "By Löwdin's projections, Sb1's p orbital along the axis of Vzz holds 1.26 electrons, and the two across it 1.29 each on average; Sb2's p orbital along the axis of Vzz holds 1.27 electrons, and the two across it 1.28 each on average. These counts move charge from anions to cations, so they compare only between sites with like neighbours, and to about 0.03 electron. In our tests an imbalance of under 0.2 electron followed the gradient poorly.", "Where the asymmetry is near 1, Vzz's sign and axis say little."]}, "run_times": {"this_property": ["Our DFT code, r²SCAN+rVV10 single point with electric field gradients, 2 runs (32 atoms): 61 s (72 k-points) and 62 s (120 k-points) on 16 vCPUs (Intel Xeon).", "Our DFT code, r²SCAN+rVV10 single point (32 atoms, 120 k-points): 2.1 min on 16 vCPUs (Intel Xeon).", "Together these used 67 vCPU-minutes."]}}